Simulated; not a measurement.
{"formula": "Sc3Mg", "space_group": "P6_3/mmc", "property": "plasma frequency and Fermi velocity", "method": {"name": "r²SCAN", "program": "The DFT code and BoltzTraP2 26.3.1", "known_error": "In our tests on 28 metals, its plasma frequencies missed the measured ones by 13% in the median and were mostly too high, most of all in the magnets Fe and FeSn, at 1.7 and 2.6 times the measured."}, "notes": ["BoltzTraP2 interpolated the bands from 572 irreducible k-points. The sums over the Fermi surface are at 300 K, without spin–orbit coupling. The plasma frequency is Drude's, unscreened. All electrons are taken to have one mean free path λ, which isn't calculated. Correlations that make electrons heavier are left out.", "These are the figures of the magnetic order that is given, and can change much with that order.", "The remaining notes are on the crystal's structure and ground state.", "r²SCAN can give a metal moments that are too large, or that the real one lacks, and can choose the wrong order."], "caution": "The crystal's structure or ground state is in some doubt; see the notes after the results.", "structure": {"cell": {"a": 6.49, "c": 5.324}, "sites": [["Sc", "6h", 0.8325, 0.665, 0.25], ["Mg", "2c", "1/3", "2/3", 0.25]], "relaxed_in": "r²SCAN", "starting_structure": "a calculated one from the Alexandria database"}, "values": {"plasma_frequency_eV": 2.64, "rms_fermi_velocity_1e5_m_per_s": 2.3, "resistivity_times_mean_free_path_1e-16_ohm_m2": 17.4, "lowest_plasma_frequency_eV": 2.3, "highest_plasma_frequency_eV": 3.23, "resistivity_times_mean_free_path_along_best_axis_1e-16_ohm_m2": 12.1, "resistivity_times_mean_free_path_along_worst_axis_1e-16_ohm_m2": 22.2, "spin_polarisation_of_current_percent": 19}, "ground_state": {"method": "r²SCAN", "program": "dft", "energy_above_hull_meV_per_atom": 34, "magnetic_order": "ferromagnetic", "kind_of_order_is_decided_in_this_method": false}, "notes_on_the_results": {"notes": ["The plasma frequency is 2.30 eV in the ab plane and 3.23 along c, with a root mean square of 2.64.", "The resistivity times λ is 22.2 × 10⁻¹⁶ Ω m² in the ab plane and 12.1 along c, with a harmonic mean of 17.4.", "The mean plasma frequency is 2.04 eV for the majority spin and 1.68 eV for the minority spin, which add in squares. In these sums the two spins have 0.75 and 0.48 states per eV and atom, with root-mean-square velocities of 2.27 and 2.34 × 10⁵ m/s. With one relaxation time, the current's spin polarisation is 19%, in favour of the majority spin.", "The remaining notes are on the crystal's structure and ground state.", "Another structure of this formula, one from Alexandria in space group P4/mmm, lies 11 meV per atom below the crystal.", "The magnetic order is undecided, since the lowest states are too close to rank with confidence."]}, "run_times": {"this_property": ["r²SCAN single point with band energies, 7 runs (8 atoms, 640 k-points, spin-polarised): from 21 s (bands at 216 k-points) to 40 s (bands at 572 k-points) on 16 vCPUs (Intel Xeon), summing to 3.3 min.", "BoltzTraP2, band interpolation and Boltzmann transport, 4 runs (8 atoms, 15 bands): from 5 s (40 irreducible k-points) to 10 s (572 irreducible k-points) on 4 vCPUs (AMD EPYC), summing to 25 s.", "Together these used 55 vCPU-minutes."]}}